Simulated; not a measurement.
{"material": "C2/c Cu₆Sn₅(100) on Pm-3m BaNbO₃(110)", "family": "joints between two conductors", "design": {"substrate": "BaNbO3", "film": "Cu6Sn5", "fit": 1}, "method": "One abrupt interface between two stoichiometric slabs in vacuum, at 0 K, with the film strained to the substrate. Indices are on the axes of each space group's standard setting. Each crystal was relaxed beforehand in r²SCAN+rVV10 in VASP. The learned potential PET-MAD ranked its faces and endings, and with D3 chose the arrangement, and but for magnetic metals and some other magnets set the film's thinning and inner displacements and each slab's far face, which DFT holds as they are. r²SCAN+rVV10 in our DFT code (PAW, 480 eV, dipole correction) relaxed up to 6 Å on each side of the interface, and the same atoms of each slab alone, for up to three pairs of endings. The values are those of the pair with the highest work of separation less the cost of its two cuts, which is the potential's less what the bare slabs gain in DFT.", "check_against_measurements": {"summary": "The works were compared with published values for 30 pairs. The 6 pairs of solid elements, whose values rest on estimated surface energies, were 0.27 J/m² off (root mean square), but the 24 of a metal on a carbide, nitride or boride, mostly measured as liquid drops and then raised by 28% (the median by which the solid metals' calculated surface energies exceed their liquids' measured surface tensions), were 1.3 J/m² too high on average, and their differences hardly beat predicting none (1.15 against 1.26 J/m²). The work functions of 41 faces, nearly all of elements, were 0.31 eV off, and 0.11 eV too low on average. Works between other compounds, and the distance, are unchecked. About a fifth of the library was added after this comparison: most of its magnets, ordered alloys and semimetals, every crystal of over 24 atoms, and those with Pr, Nd or a noble gas.", "properties": {"work of separation": {"bar": "missed, with an error in a change of 1.18 J/m², against a bar of 0.45 and 1.44 for predicting no change", "least_change_taken_as_resolved": "1.45 J/m²"}, "contact potential": {"bar": "missed, with an error in a change of 0.41 eV, against a bar of 0.30 and 0.82 for predicting no change", "least_change_taken_as_resolved": "0.45 eV"}}}, "warnings": ["BaNbO₃ is taken to have no magnetic order, and so has no spin here, whether or not r²SCAN would give it a moment.", "Nothing tests how far the two crystals would react in time, or whether this interface could be grown. Other faces, endings or oxygen contents can give very different values."], "substrate": {"formula": "BaNbO3", "space_group": "Pm-3m", "lattice_lengths_A": [4.087, 4.087, 4.087], "face": "(110)", "cells_in_the_ending": 1, "outer_planes_before_relaxing": "O, BaNbO at 1.4 Å, O₂ at 2.9 Å (the cut goes through a plane of O₂, and leaves it partly filled, with O)", "on_the_relaxed_bare_face": "each element's outermost atom lies at a depth of 0.0 Å for O, 1.1 Å for Ba and 1.2 Å for Nb", "bare_work_function_eV": 3.05}, "film": {"formula": "Cu6Sn5", "space_group": "C2/c", "lattice_lengths_A": [10.944, 7.237, 9.824], "face": "(100)", "cells_in_the_ending": 1, "outer_planes_before_relaxing": "Cu₂Sn₂, Cu₂Sn₂ at 1.1 Å, Cu₂Sn₂ at 2.2 Å", "on_the_relaxed_bare_face": "each element's outermost atom lies at a depth of 0.0 Å for Sn and 0.1 Å for Cu", "note": "The lattice lengths are the unstrained crystal's, and the bare levels the strained film's.", "bare_work_function_eV": 4.58}, "fit": "1 cell of Cu₆Sn₅(100) on 3 of BaNbO₃(110), with [010] along [1-11], in 70.9 Å² and 126 atoms; the film is strained by +1.9% and −2.2% in the plane and +0.3% along its normal", "values": {"work_of_separation_J_per_m2": 1.1, "shortest_distance_across_A": 1.98, "contact_potential_eV": 1.53}, "standard_errors": {"work_of_separation_J_per_m2": 0.02, "contact_potential_eV": 0.02}, "definitions": {"work_of_separation_J_per_m2": "The energy to part the interface into two relaxed slabs, with the film still strained.", "shortest_distance_across_A": "The shortest distance between an atom of the substrate and one of the film.", "contact_potential_eV": "The film's work function less the substrate's, on the bare faces that join.", "standard_errors": "Rough allowances for tied endings, a field in a slab, charge in r²SCAN's bands or a semimetal's gap on the k-mesh. They aren't statistical, and leave out the method's own error."}, "search": ["the learned potential PET-MAD, with D3's dispersion, relaxed 48 placings of 3 pairs of endings, and has a work of separation of 1.12 J/m² for this one", "BaNbO₃ ends, before relaxing and in one cell of its face, in O, BaNbO at 1.4 Å, O₂ at 2.9 Å (the cut goes through a plane of O₂, and leaves it partly filled, with O)", "Cu₆Sn₅ ends, before relaxing and in one cell of its face, in Cu₂Sn₂, Cu₂Sn₂ at 1.1 Å, Cu₂Sn₂ at 2.2 Å"], "other_endings": ["in the same DFT with Cu₆Sn₅ ending in Cu₂Sn₂, Cu₂Sn₂ at 1.2 Å, Cu₄Sn₂ at 2.3 Å, which ranks 0.01 J/m² behind: contact potential +1.57 eV and work of separation 1.08 J/m², with a bare work function of 4.62 eV for Cu₆Sn₅ and Cu–O nearest across (its joined cell's furthest atom, of O, moved 0.48 Å)", "in the same DFT with Cu₆Sn₅ ending in Cu₂Sn₂, Cu₄Sn₂ at 1.2 Å, Cu₂Sn₂ at 2.3 Å, which ranks 0.04 J/m² behind: contact potential +1.49 eV and work of separation 1.06 J/m², with a bare work function of 4.54 eV for Cu₆Sn₅ and Cu–O nearest across (its joined cell's furthest atom, of O, moved 0.49 Å)", "another pair of endings ties with the first, in this ranking or in the potential's alone, so its values could have come first"], "bonding": "shortest distance across 1.98 Å (Cu–O, the film's atom first); contacts within 1.17 times their covalent radii and 0.7 Å of both atoms' shortest: Cu–O 1.4 per nm² at 1.98 Å, Cu–Nb 1.4 per nm² at 3.05 Å, Sn–Nb 2.8 per nm² at 3.15–3.23 Å, Cu–Ba 2.8 per nm² at 3.29–3.71 Å, Sn–Ba 4.2 per nm² at 3.59–3.71 Å", "structure": {"cell_A": [[4.087, 5.78, 0.0], [-8.174, 5.78, 0.0], [0.0, 0.0, 40.96]], "symbols": "O Ba Nb O O O Ba Nb O O O Ba Nb O O O Ba Nb O O O Ba Nb O O O Ba Nb O O O Ba Nb O O O Ba Nb O O O Ba Nb O O O Ba Nb O O O Ba Nb O O O Ba Nb O O Sn Sn Cu Cu Cu Cu Cu Cu Sn Sn Cu Cu Sn Sn Cu Cu Sn Sn Sn Sn Cu Cu Sn Sn Cu Cu Cu Cu Cu Cu Sn Sn Cu Cu Sn Sn Cu Cu Sn Sn Sn Sn Cu Cu Sn Sn Cu Cu Cu Cu Cu Cu Sn Sn Cu Cu Sn Sn Cu Cu Sn Sn Sn Sn Cu Cu", "substrate_atoms": 60, "positions_from_the_learned_potential_A": [[-2.04, 7.34, 6.55], [-4.09, 8.73, 7.62], [-2.05, 5.96, 7.74], [-4.08, 5.77, 7.78], [-2.04, 10.05, 9.15], [-2.04, 7.14, 9.31], [-4.09, 5.75, 10.64], [-2.04, 8.67, 10.64], [-4.09, 8.67, 10.64], [-2.04, 7.22, 12.1], [-2.04, 10.12, 12.1], [-4.07, 8.63, 13.54], [-2.04, 5.77, 13.58], [-4.08, 5.78, 13.54], [-2.04, 10.0, 14.82], [-2.03, 7.12, 15.09], [-4.08, 5.85, 16.72], [-2.05, 8.79, 16.52], [-4.1, 8.65, 16.29], [-6.15, 4.56, 17.44], [-6.13, 7.34, 6.55], [-0.0, 2.95, 7.62], [-6.13, 5.96, 7.74], [-4.08, 11.55, 7.78], [2.04, 4.27, 9.15], [-6.13, 7.14, 9.31], [-4.09, 11.53, 10.64], [-6.13, 8.67, 10.64], [0.0, 2.89, 10.64], [-6.13, 7.22, 12.1], [2.04, 4.34, 12.1], [-0.01, 2.86, 13.53], [-6.12, 5.75, 13.57], [-0.0, 0.0, 13.54], [2.02, 4.27, 14.9], [-6.13, 7.14, 15.06], [-0.01, 0.05, 16.45], [2.04, 3.01, 16.38], [0.0, 2.87, 16.36], [2.14, 4.31, 17.7], [-2.04, 1.56, 6.55], [-4.09, 2.95, 7.62], [2.04, 5.96, 7.74], [0.0, 5.77, 7.78], [-2.04, 4.27, 9.15], [2.04, 7.14, 9.31], [-0.0, 5.75, 10.64], [-2.04, 2.89, 10.64], [0.0, 8.67, 10.64], [-2.04, 1.44, 12.1], [-2.04, 4.34, 12.1], [-0.01, 8.65, 13.57], [2.04, 5.79, 13.54], [-0.0, 5.78, 13.53], [-2.03, 4.23, 14.85], [2.03, 7.16, 15.04], [0.01, 5.78, 16.6], [-2.08, 2.98, 16.45], [-4.08, 2.9, 16.33], [-2.06, 4.49, 17.51], [-0.05, 6.01, 34.41], [-3.07, 10.42, 34.41], [2.55, 5.15, 34.08], [-1.39, 8.25, 34.09], [-6.18, 6.93, 33.12], [-1.89, 4.33, 33.12], [-4.86, 4.72, 33.11], [0.63, 3.82, 33.11], [-3.3, 6.71, 33.32], [-0.72, 1.68, 33.33], [-2.49, 9.01, 32.01], [1.46, 5.94, 32.01], [0.38, 8.32, 32.14], [-5.1, 9.23, 32.14], [0.87, 2.15, 31.1], [-3.21, 5.05, 31.1], [-5.93, 5.58, 30.83], [-0.53, 4.55, 30.82], [3.18, 6.2, 30.11], [-2.17, 7.3, 30.11], [-3.66, 9.66, 29.86], [0.46, 6.82, 29.86], [-2.98, 3.51, 28.94], [-5.77, 8.23, 28.94], [-0.25, 2.74, 28.89], [-4.15, 5.92, 28.89], [-4.77, 10.48, 27.78], [-0.68, 7.59, 27.78], [-3.39, 8.09, 27.78], [2.04, 7.1, 27.78], [-6.0, 4.4, 27.78], [0.55, 5.0, 27.78], [-5.19, 6.66, 26.67], [-1.3, 3.49, 26.67], [-2.46, 5.89, 26.62], [0.32, 1.18, 26.62], [2.25, 5.5, 25.69], [-1.82, 8.42, 25.68], [-4.52, 8.99, 25.47], [0.81, 7.85, 25.47], [0.44, 3.78, 24.66], [-4.89, 4.93, 24.66], [-6.33, 7.28, 24.45], [-2.27, 4.35, 24.45], [-1.62, 6.92, 23.46], [3.77, 5.82, 23.51], [1.1, 6.12, 23.48], [-2.76, 9.32, 23.48], [0.74, 2.22, 22.35], [-3.42, 5.13, 22.4], [-6.13, 5.71, 22.32], [-0.75, 4.7, 22.42], [-4.59, 7.78, 22.39], [-2.19, 2.56, 22.35], [-3.82, 10.09, 21.29], [0.05, 6.84, 21.21], [-1.12, 9.31, 21.1], [1.62, 4.56, 21.3], [-0.45, 3.09, 20.42], [-4.48, 6.04, 20.35], [-7.11, 6.69, 19.87], [-1.96, 5.24, 19.98], [1.86, 7.34, 19.23], [-3.59, 8.3, 19.34], [3.12, 4.91, 19.3], [-1.1, 7.57, 19.13]], "relaxed_positions_A": [[-2.04, 7.34, 6.55], [-4.09, 8.73, 7.62], [-2.05, 5.96, 7.74], [-4.08, 5.77, 7.78], [-2.04, 10.05, 9.15], [-2.04, 7.14, 9.31], [-4.09, 5.75, 10.64], [-2.04, 8.67, 10.64], [-4.09, 8.67, 10.64], [-2.04, 7.22, 12.1], [-2.04, 10.12, 12.1], [-4.06, 8.62, 13.54], [-2.04, 5.76, 13.56], [-4.09, 5.77, 13.53], [-2.04, 9.98, 14.83], [-2.02, 7.08, 15.07], [-4.06, 5.84, 16.71], [-2.05, 8.78, 16.52], [-4.1, 8.6, 16.25], [-6.12, 4.54, 17.46], [-6.13, 7.34, 6.55], [-0.0, 2.95, 7.62], [-6.13, 5.96, 7.74], [-4.08, 11.55, 7.78], [2.04, 4.27, 9.15], [-6.13, 7.14, 9.31], [-4.09, 11.53, 10.64], [-6.13, 8.67, 10.64], [0.0, 2.89, 10.64], [-6.13, 7.22, 12.1], [2.04, 4.34, 12.1], [-0.01, 2.86, 13.52], [-6.12, 5.73, 13.55], [0.01, -0.01, 13.53], [2.02, 4.24, 14.88], [-6.13, 7.1, 15.07], [-0.01, 0.03, 16.44], [2.04, 3.0, 16.36], [0.01, 2.82, 16.34], [2.16, 4.28, 17.68], [-2.04, 1.56, 6.55], [-4.09, 2.95, 7.62], [2.04, 5.96, 7.74], [0.0, 5.77, 7.78], [-2.04, 4.27, 9.15], [2.04, 7.14, 9.31], [-0.0, 5.75, 10.64], [-2.04, 2.89, 10.64], [0.0, 8.67, 10.64], [-2.04, 1.44, 12.1], [-2.04, 4.34, 12.1], [-0.01, 8.64, 13.57], [2.04, 5.77, 13.52], [-0.0, 5.77, 13.52], [-2.03, 4.2, 14.83], [2.04, 7.12, 15.03], [0.02, 5.79, 16.6], [-2.07, 2.98, 16.43], [-4.07, 2.84, 16.33], [-2.03, 4.48, 17.48], [-0.07, 6.03, 34.44], [-3.08, 10.44, 34.45], [2.53, 5.17, 34.12], [-1.4, 8.27, 34.12], [-6.19, 6.94, 33.16], [-1.9, 4.35, 33.16], [-4.87, 4.74, 33.14], [0.62, 3.84, 33.14], [-3.31, 6.73, 33.36], [-0.74, 1.7, 33.36], [-2.51, 9.03, 32.04], [1.44, 5.96, 32.04], [0.37, 8.34, 32.18], [-5.11, 9.25, 32.17], [0.86, 2.17, 31.13], [-3.22, 5.07, 31.13], [-5.95, 5.6, 30.86], [-0.54, 4.57, 30.86], [3.17, 6.22, 30.14], [-2.18, 7.32, 30.14], [-3.67, 9.68, 29.89], [0.45, 6.84, 29.89], [-3.0, 3.53, 28.97], [-5.78, 8.25, 28.97], [-0.26, 2.76, 28.92], [-4.16, 5.94, 28.92], [-4.78, 10.5, 27.81], [-0.69, 7.61, 27.81], [-3.41, 8.11, 27.81], [2.02, 7.12, 27.81], [-6.01, 4.42, 27.81], [0.54, 5.02, 27.81], [-5.21, 6.68, 26.7], [-1.32, 3.51, 26.7], [-2.47, 5.91, 26.66], [0.31, 1.2, 26.65], [2.23, 5.52, 25.72], [-1.83, 8.44, 25.72], [-4.53, 9.01, 25.5], [0.8, 7.87, 25.5], [0.42, 3.8, 24.7], [-4.91, 4.94, 24.7], [-6.34, 7.3, 24.48], [-2.28, 4.37, 24.48], [-1.66, 6.92, 23.52], [3.75, 5.85, 23.55], [1.1, 6.11, 23.52], [-2.76, 9.33, 23.52], [0.73, 2.23, 22.37], [-3.43, 5.15, 22.45], [-6.15, 5.72, 22.35], [-0.75, 4.75, 22.45], [-4.6, 7.8, 22.45], [-2.21, 2.59, 22.45], [-3.86, 10.08, 21.34], [0.05, 6.88, 21.28], [-1.15, 9.31, 21.13], [1.61, 4.59, 21.3], [-0.49, 3.11, 20.46], [-4.51, 6.05, 20.39], [-7.2, 6.67, 19.91], [-1.98, 5.27, 20.01], [1.85, 7.37, 19.26], [-3.57, 8.3, 19.33], [3.13, 4.9, 19.29], [-1.03, 7.6, 19.15]], "largest_force_eV_per_A": 0.026}, "run_times": ["structure search with the learned potential PET-MAD and D3 (126 atoms): 262 s on 16 vCPUs (Intel Xeon).", "r²SCAN+rVV10 relaxation of a slab in our DFT code, 7 runs (60 to 126 atoms): 46 to 312 s each on 16 vCPUs (AMD EPYC).", "r²SCAN+rVV10 single point of a slab in our DFT code, 3 runs (126 atoms): 216 to 364 s each on 60 vCPUs (AMD EPYC, Intel Xeon).", "r²SCAN+rVV10 single point of a slab in our DFT code, 4 runs (60 to 66 atoms): 131 to 163 s each on 16 vCPUs (AMD EPYC, Intel Xeon)."]}